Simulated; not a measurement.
{"formula": "Rh2SbAs", "space_group": "Pmc2_1", "property": "band gap", "method": {"name": "HSE06, without phonons or spin–orbit coupling, but for the values that name the coupling", "program": "dft", "known_error": "In our tests HSE06 closed several narrow gaps, of up to 0.3 eV, and an optical one of 0.75 eV. A zero can also be false where the real crystal has a lower symmetry."}, "values": {"band_gap_eV": 0.0, "band_gap_with_spin_orbit_eV": 0.0}, "structure": {"cell": {"a": 3.715, "b": 6.42, "c": 5.806}, "sites": [["Rh", "2a", 0, 0.0427, 0], ["Rh", "2b", 0.5, 0.4202, 0.015], ["Sb", "2a", 0, 0.3389, 0.689], ["As", "2b", 0.5, 0.1466, 0.2879]], "relaxed_in": "r²SCAN", "starting_structure": "a calculated one from the Open Quantum Materials Database"}, "ground_state": {"method": "r²SCAN", "program": "dft", "energy_above_hull_meV_per_atom": 42, "band_gap_eV": 0.0, "band_gap_with_spin_orbit_eV": 0.0, "magnetic_order": "none"}, "notes_on_the_results": {"notes": ["When HSE06 is made self-consistent with spin–orbit coupling, there is still no gap.", "The remaining notes are on the crystal's structure and ground state.", "Another structure of this formula, one from Alexandria in space group P2_1/c, lies 11 meV per atom below the crystal."]}, "run_times": {"this_property": ["HSE06 single point with band energies (8 atoms, 128 k-points, bands at 8 k-points): 25 s on 16 vCPUs (AMD EPYC).", "r²SCAN+SOC single point with band energies (8 atoms, 192 k-points, with a search for the band edges over many further k-points): 18 s on 16 vCPUs (Intel Xeon).", "HSE06+SOC single point with band energies (8 atoms, 128 k-points, bands at 5 k-points): 4.1 min on 32 vCPUs (Intel Xeon).", "Together these used 2.4 vCPU-hours."]}}